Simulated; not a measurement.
{"material": "amorphous B₀.₅Sc₀.₅O₀.₉₁N₀.₃₉ on GaN", "family": "amorphous insulators on GaN and silicon carbide", "design": {"channel": "GaN", "host": "Sc", "guest": "B", "share": 0.5, "nitrogen": 0.3}, "what": "one periodic stack of amorphous B₀.₅Sc₀.₅O₀.₉₁N₀.₃₉ and GaN(0001), with two interfaces", "formula": "Ga120Sc28B28H18N144O57", "method": "Quenched from the melt with the learned potential PET-MAD, and partly relaxed in r²SCAN with the channel's inner planes held. The barriers use this stack's line-up, HSE06 edges for the channel, and dielectric-dependent PBE0 edges for the vibrating glass. The channel is two mirrored halves, whose backs are capped with hydrogen and face each other across a gap.", "check_against_measurements": {"summary": "Barriers for holes were compared with 18 photoemission values from three groups, mostly of simple oxides on GaN. A change of insulator within one group's values was 0.63 eV off, against 1.03 eV for predicting no change, but among the metal oxides alone it was hardly better than predicting no change. Barriers for electrons failed the same check (1.6 eV off, no better than no change), and oxynitrides, the interface's own dipole and the other properties are unchecked.", "properties": {"barrier for holes": {"bar": "missed, with an error in a change of 0.63 eV, where 0.5 was allowed and predicting no change gives 1.03", "least_change_taken_as_resolved": "0.65 eV"}}, "failed": {"barrier for electrons": "an error in a change of 1.63 eV, against a bar of 0.50 and 1.60 for predicting no change"}}, "known_limit": "Against 12 measured cases on GaN and SiC, ten of this method's conduction edges were within about 0.8 eV, as often high as low. MgO's was about 3 eV too low, and that of an oxide of Al and Ti 1.5 eV too high. So a change in the barrier for electrons between insulators was no better than predicting none.", "caveats": ["By our own rule, a cell is partly crystallised if its cations' strongest Bragg peak is over half a perfect crystal's. Glassy ones have 0.15 to 0.4 of it, and some lie between.", "The hybrid's gaps of these glasses can miss those of real films by about 2 eV either way. Silica's is 9.9 eV against a measured 8.9 (Afanas'ev and Stesmans, 2000), and MgO's barriers on GaN are 2.3 eV for holes and 0.1 for electrons, against a measured 1.2 and 2.8 (Supardan and colleagues, 2019)."], "quench_ps": 13.8, "partly_crystallised": false, "strongest_bragg_peak_of_the_cations": 0.125, "barriers_ev": {"electrons": 2.067, "holes": 0.274}, "r2scan_gap_at_one_k_point_ev": 1.758, "largest_force_left_ev_angstrom": 0.217, "structure_from_learned_potential": {"lattice_angstrom": [[9.567, 5.524, 0.0], [-9.567, 5.524, 0.0], [0.0, 0.0, 47.488]], "sites_fractional": [["Ga", 0.9994, 0.4986, 0.5894], ["Ga", 0.1651, 0.8272, 0.5884], ["Ga", 0.0014, 0.0014, 0.5888], ["Ga", 0.1662, 0.3326, 0.5907], ["Ga", 0.3334, 0.6652, 0.5935], ["Ga", 0.3319, 0.1663, 0.5909], ["Ga", 0.5036, 0.5004, 0.5925], ["Ga", 0.6648, 0.8352, 0.5917], ["Ga", 0.4975, 0.9993, 0.589], ["Ga", 0.6632, 0.3227, 0.5932], ["Ga", 0.8269, 0.665, 0.5921], ["Ga", 0.834, 0.169, 0.5857], ["N", 0.1686, 0.663, 0.5765], ["N", 0.3293, 0.9977, 0.5775], ["N", 0.1677, 0.1681, 0.5766], ["N", 0.3361, 0.5011, 0.5792], ["N", 0.4964, 0.8305, 0.5782], ["N", 0.5018, 0.3323, 0.5782], ["N", 0.6644, 0.6691, 0.5777], ["N", 0.8315, 0.9969, 0.5766], ["N", 0.6628, 0.1633, 0.5754], ["N", 0.8288, 0.4964, 0.5794], ["N", 0.9983, 0.8301, 0.5776], ["N", 0.0049, 0.3377, 0.5757], ["Ga", 0.1677, 0.6658, 0.5357], ["Ga", 0.3329, 0.0003, 0.5358], ["Ga", 0.1673, 0.1674, 0.5357], ["Ga", 0.3344, 0.5008, 0.5371], ["Ga", 0.4994, 0.8322, 0.5365], ["Ga", 0.5008, 0.3337, 0.5368], ["Ga", 0.6662, 0.6669, 0.5365], ["Ga", 0.8325, 0.9984, 0.5355], ["Ga", 0.6656, 0.167, 0.5351], ["Ga", 0.832, 0.4992, 0.5369], ["Ga", 0.9992, 0.8323, 0.5361], ["Ga", 0.0019, 0.3348, 0.5351], ["N", 0.0, 0.5, 0.5227], ["N", 0.1667, 0.8333, 0.5227], ["N", 0.0, 0.0, 0.5227], ["N", 0.1667, 0.3333, 0.5227], ["N", 0.3333, 0.6667, 0.5227], ["N", 0.3333, 0.1667, 0.5227], ["N", 0.5, 0.5, 0.5227], ["N", 0.6667, 0.8333, 0.5227], ["N", 0.5, 0.0, 0.5227], ["N", 0.6667, 0.3333, 0.5227], ["N", 0.8333, 0.6667, 0.5227], ["N", 0.8333, 0.1667, 0.5227], ["Ga", 0.0, 0.5, 0.4814], ["Ga", 0.1667, 0.8333, 0.4814], ["Ga", 0.0, 0.0, 0.4814], ["Ga", 0.1667, 0.3333, 0.4814], ["Ga", 0.3333, 0.6667, 0.4814], ["Ga", 0.3333, 0.1667, 0.4814], ["Ga", 0.5, 0.5, 0.4814], ["Ga", 0.6667, 0.8333, 0.4814], ["Ga", 0.5, 0.0, 0.4814], ["Ga", 0.6667, 0.3333, 0.4814], ["Ga", 0.8333, 0.6667, 0.4814], ["Ga", 0.8333, 0.1667, 0.4814], ["N", 0.1667, 0.6667, 0.468], ["N", 0.3333, 1.0, 0.468], ["N", 0.1667, 0.1667, 0.468], ["N", 0.3333, 0.5, 0.468], ["N", 0.5, 0.8333, 0.468], ["N", 0.5, 0.3333, 0.468], ["N", 0.6667, 0.6667, 0.468], ["N", 0.8333, 1.0, 0.468], ["N", 0.6667, 0.1667, 0.468], ["N", 0.8333, 0.5, 0.468], ["N", 0.0, 0.8333, 0.468], ["N", 1.0, 0.3333, 0.468], ["Ga", 0.1667, 0.6667, 0.4268], ["Ga", 0.3333, 1.0, 0.4268], ["Ga", 0.1667, 0.1667, 0.4268], ["Ga", 0.3333, 0.5, 0.4268], ["Ga", 0.5, 0.8333, 0.4268], ["Ga", 0.5, 0.3333, 0.4268], ["Ga", 0.6667, 0.6667, 0.4268], ["Ga", 0.8333, 1.0, 0.4268], ["Ga", 0.6667, 0.1667, 0.4268], ["Ga", 0.8333, 0.5, 0.4268], ["Ga", 0.0, 0.8333, 0.4268], ["Ga", 1.0, 0.3333, 0.4268], ["N", 0.0, 0.5, 0.4133], ["N", 0.1667, 0.8333, 0.4133], ["N", 0.0, 0.0, 0.4133], ["N", 0.1667, 0.3333, 0.4133], ["N", 0.3333, 0.6667, 0.4133], ["N", 0.3333, 0.1667, 0.4133], ["N", 0.5, 0.5, 0.4133], ["N", 0.6667, 0.8333, 0.4133], ["N", 0.5, 0.0, 0.4133], ["N", 0.6667, 0.3333, 0.4133], ["N", 0.8333, 0.6667, 0.4133], ["N", 0.8333, 0.1667, 0.4133], ["Ga", 0.0, 0.5, 0.3721], ["Ga", 0.1667, 0.8333, 0.3721], ["Ga", 0.0, 0.0, 0.3721], ["Ga", 0.1667, 0.3333, 0.3721], ["Ga", 0.3333, 0.6667, 0.3721], ["Ga", 0.3333, 0.1667, 0.3721], ["Ga", 0.5, 0.5, 0.3721], ["Ga", 0.6667, 0.8333, 0.3721], ["Ga", 0.5, 0.0, 0.3721], ["Ga", 0.6667, 0.3333, 0.3721], ["Ga", 0.8333, 0.6667, 0.3721], ["Ga", 0.8333, 0.1667, 0.3721], ["N", 0.1667, 0.6667, 0.3586], ["N", 0.3333, 1.0, 0.3586], ["N", 0.1667, 0.1667, 0.3586], ["N", 0.3333, 0.5, 0.3586], ["N", 0.5, 0.8333, 0.3586], ["N", 0.5, 0.3333, 0.3586], ["N", 0.6667, 0.6667, 0.3586], ["N", 0.8333, 1.0, 0.3586], ["N", 0.6667, 0.1667, 0.3586], ["N", 0.8333, 0.5, 0.3586], ["N", 0.0, 0.8333, 0.3586], ["N", 1.0, 0.3333, 0.3586], ["H", 0.3333, 1.0, 0.3371], ["H", 0.1667, 0.1667, 0.3371], ["H", 0.3333, 0.5, 0.3371], ["H", 0.5, 0.8333, 0.3371], ["H", 0.6667, 0.6667, 0.3371], ["H", 0.6667, 0.1667, 0.3371], ["H", 0.8333, 0.5, 0.3371], ["H", 0.0, 0.8333, 0.3371], ["H", 1.0, 0.3333, 0.3371], ["Ga", 0.9923, 0.4939, 0.0034], ["Ga", 0.1657, 0.8325, 0.9972], ["Ga", 0.999, 0.001, 0.9991], ["Ga", 0.1627, 0.3321, 0.9974], ["Ga", 0.3315, 0.6642, 0.9992], ["Ga", 0.3326, 0.163, 0.0001], ["Ga", 0.5053, 0.4974, 0.9988], ["Ga", 0.6607, 0.8221, 0.9996], ["Ga", 0.5009, 0.0, 0.0003], ["Ga", 0.6654, 0.335, 0.0004], ["Ga", 0.8332, 0.6681, 0.0084], ["Ga", 0.8295, 0.1602, 0.9982], ["N", 0.1627, 0.6639, 0.0124], ["N", 0.3317, 0.9958, 0.0134], ["N", 0.1671, 0.1686, 0.0126], ["N", 0.3344, 0.4972, 0.0113], ["N", 0.4962, 0.8301, 0.0133], ["N", 0.4978, 0.3302, 0.0136], ["N", 0.6643, 0.6619, 0.0154], ["N", 0.8282, 0.9926, 0.0128], ["N", 0.6691, 0.1697, 0.0132], ["N", 0.8301, 0.4998, 0.0155], ["N", 0.0008, 0.8353, 0.0135], ["N", 0.9956, 0.3276, 0.0135], ["Ga", 0.1673, 0.6677, 0.0542], ["Ga", 0.3334, 0.9995, 0.0543], ["Ga", 0.1673, 0.1677, 0.054], ["Ga", 0.3331, 0.4992, 0.0536], ["Ga", 0.4993, 0.833, 0.0544], ["Ga", 0.4995, 0.333, 0.0546], ["Ga", 0.6644, 0.6663, 0.0562], ["Ga", 0.8327, 0.9991, 0.0541], ["Ga", 0.6676, 0.1669, 0.0544], ["Ga", 0.8325, 0.4983, 0.0566], ["Ga", 0.0028, 0.8362, 0.0553], ["Ga", 0.9996, 0.3311, 0.0546], ["N", 0.0, 0.5, 0.0682], ["N", 0.1667, 0.8333, 0.0682], ["N", 0.0, 0.0, 0.0682], ["N", 0.1667, 0.3333, 0.0682], ["N", 0.3333, 0.6667, 0.0682], ["N", 0.3333, 0.1667, 0.0682], ["N", 0.5, 0.5, 0.0682], ["N", 0.6667, 0.8333, 0.0682], ["N", 0.5, 0.0, 0.0682], ["N", 0.6667, 0.3333, 0.0682], ["N", 0.8333, 0.6667, 0.0682], ["N", 0.8333, 0.1667, 0.0682], ["Ga", 0.0, 0.5, 0.1094], ["Ga", 0.1667, 0.8333, 0.1094], ["Ga", 0.0, 0.0, 0.1094], ["Ga", 0.1667, 0.3333, 0.1094], ["Ga", 0.3333, 0.6667, 0.1094], ["Ga", 0.3333, 0.1667, 0.1094], ["Ga", 0.5, 0.5, 0.1094], ["Ga", 0.6667, 0.8333, 0.1094], ["Ga", 0.5, 0.0, 0.1094], ["Ga", 0.6667, 0.3333, 0.1094], ["Ga", 0.8333, 0.6667, 0.1094], ["Ga", 0.8333, 0.1667, 0.1094], ["N", 0.1667, 0.6667, 0.1229], ["N", 0.3333, 1.0, 0.1229], ["N", 0.1667, 0.1667, 0.1229], ["N", 0.3333, 0.5, 0.1229], ["N", 0.5, 0.8333, 0.1229], ["N", 0.5, 0.3333, 0.1229], ["N", 0.6667, 0.6667, 0.1229], ["N", 0.8333, 1.0, 0.1229], ["N", 0.6667, 0.1667, 0.1229], ["N", 0.8333, 0.5, 0.1229], ["N", 0.0, 0.8333, 0.1229], ["N", 1.0, 0.3333, 0.1229], ["Ga", 0.1667, 0.6667, 0.1641], ["Ga", 0.3333, 1.0, 0.1641], ["Ga", 0.1667, 0.1667, 0.1641], ["Ga", 0.3333, 0.5, 0.1641], ["Ga", 0.5, 0.8333, 0.1641], ["Ga", 0.5, 0.3333, 0.1641], ["Ga", 0.6667, 0.6667, 0.1641], ["Ga", 0.8333, 1.0, 0.1641], ["Ga", 0.6667, 0.1667, 0.1641], ["Ga", 0.8333, 0.5, 0.1641], ["Ga", 0.0, 0.8333, 0.1641], ["Ga", 1.0, 0.3333, 0.1641], ["N", 0.0, 0.5, 0.1776], ["N", 0.1667, 0.8333, 0.1776], ["N", 0.0, 0.0, 0.1776], ["N", 0.1667, 0.3333, 0.1776], ["N", 0.3333, 0.6667, 0.1776], ["N", 0.3333, 0.1667, 0.1776], ["N", 0.5, 0.5, 0.1776], ["N", 0.6667, 0.8333, 0.1776], ["N", 0.5, 0.0, 0.1776], ["N", 0.6667, 0.3333, 0.1776], ["N", 0.8333, 0.6667, 0.1776], ["N", 0.8333, 0.1667, 0.1776], ["Ga", 0.0, 0.5, 0.2188], ["Ga", 0.1667, 0.8333, 0.2188], ["Ga", 0.0, 0.0, 0.2188], ["Ga", 0.1667, 0.3333, 0.2188], ["Ga", 0.3333, 0.6667, 0.2188], ["Ga", 0.3333, 0.1667, 0.2188], ["Ga", 0.5, 0.5, 0.2188], ["Ga", 0.6667, 0.8333, 0.2188], ["Ga", 0.5, 0.0, 0.2188], ["Ga", 0.6667, 0.3333, 0.2188], ["Ga", 0.8333, 0.6667, 0.2188], ["Ga", 0.8333, 0.1667, 0.2188], ["N", 0.1667, 0.6667, 0.2322], ["N", 0.3333, 1.0, 0.2322], ["N", 0.1667, 0.1667, 0.2322], ["N", 0.3333, 0.5, 0.2322], ["N", 0.5, 0.8333, 0.2322], ["N", 0.5, 0.3333, 0.2322], ["N", 0.6667, 0.6667, 0.2322], ["N", 0.8333, 1.0, 0.2322], ["N", 0.6667, 0.1667, 0.2322], ["N", 0.8333, 0.5, 0.2322], ["N", 0.0, 0.8333, 0.2322], ["N", 1.0, 0.3333, 0.2322], ["H", 0.3333, 1.0, 0.2537], ["H", 0.1667, 0.1667, 0.2537], ["H", 0.3333, 0.5, 0.2537], ["H", 0.5, 0.8333, 0.2537], ["H", 0.6667, 0.6667, 0.2537], ["H", 0.6667, 0.1667, 0.2537], ["H", 0.8333, 0.5, 0.2537], ["H", 0.0, 0.8333, 0.2537], ["H", 1.0, 0.3333, 0.2537], ["N", 0.6057, 0.5993, 0.7536], ["O", 0.8445, 0.8861, 0.6709], ["B", 0.5845, 0.4202, 0.9469], ["N", 0.5648, 0.5132, 0.8255], ["Sc", 0.9847, 0.1427, 0.9345], ["B", 0.7124, 0.6378, 0.7319], ["O", 0.3306, 0.0159, 0.9132], ["O", 0.1408, 0.7704, 0.6279], ["N", 0.0511, 0.953, 0.841], ["O", 0.8515, 0.465, 0.9208], ["B", 0.678, 0.3714, 0.7027], ["B", 0.4484, 0.6089, 0.8944], ["B", 0.2768, 0.1966, 0.8385], ["O", 0.174, 0.3254, 0.6297], ["O", 0.936, 0.4627, 0.9646], ["B", 0.1552, 0.6527, 0.6328], ["O", 0.5585, 0.7067, 0.8785], ["Sc", 0.8642, 0.3088, 0.8776], ["Sc", 0.004, 0.123, 0.8276], ["B", 0.5115, 0.9035, 0.8144], ["N", 0.3122, 0.0962, 0.8403], ["Sc", 0.8351, 0.1268, 0.7695], ["O", 0.817, 0.7339, 0.8528], ["B", 0.5323, 0.86, 0.7346], ["B", 0.0707, 0.3964, 0.7535], ["B", 0.3377, 0.6541, 0.9331], ["O", 0.1345, 0.1567, 0.9078], ["Sc", 0.8553, 0.043, 0.6474], ["N", 0.4168, 0.7178, 0.7404], ["O", 0.7698, 0.4574, 0.8029], ["O", 0.6278, 0.4258, 0.6838], ["N", 0.0629, 0.2725, 0.7637], ["Sc", 0.4915, 0.1383, 0.9379], ["B", 0.5404, 0.6373, 0.9489], ["O", 0.2866, 0.6384, 0.9603], ["O", 0.0086, 0.0098, 0.6277], ["Sc", 0.6653, 0.9527, 0.9407], ["O", 0.3213, 0.4025, 0.7215], ["B", 0.9349, 0.8358, 0.8461], ["O", 0.5215, 0.9208, 0.9102], ["N", 0.0002, 0.2415, 0.6679], ["O", 0.0211, 0.3405, 0.9067], ["O", 0.5372, 0.5078, 0.6309], ["Sc", 0.7615, 0.7602, 0.8965], ["N", 0.7012, 0.6938, 0.7058], ["O", 0.1409, 0.1728, 0.7089], ["Sc", 0.5414, 0.7201, 0.7766], ["Sc", 0.9292, 0.8464, 0.7043], ["B", 0.4594, 0.2295, 0.7316], ["O", 0.6772, 0.1021, 0.6627], ["Sc", 0.5129, 0.8655, 0.6592], ["O", 0.6607, 0.8565, 0.6319], ["Sc", 0.4883, 0.6069, 0.7129], ["Sc", 0.6597, 0.4529, 0.7674], ["B", 0.3001, 0.2752, 0.7076], ["O", 0.2055, 0.5209, 0.7569], ["B", 0.5763, 0.3978, 0.8932], ["O", 0.5197, 0.0216, 0.8107], ["Sc", 0.1767, 0.1445, 0.6555], ["N", 0.5009, 0.7798, 0.8165], ["N", 0.4643, 0.6661, 0.6714], ["O", 0.8851, 0.5163, 0.8739], ["B", 0.8537, 0.307, 0.7184], ["N", 0.5964, 0.3103, 0.7302], ["O", 0.4521, 0.3466, 0.7845], ["O", 0.5311, 0.0183, 0.962], ["O", 0.561, 0.3124, 0.8711], ["O", 0.1961, 0.86, 0.8616], ["Sc", 0.092, 0.4752, 0.9387], ["N", 0.2053, 0.4769, 0.6712], ["O", 0.503, 0.0094, 0.6287], ["O", 0.5351, 0.3475, 0.9205], ["N", 0.6121, 0.7705, 0.9617], ["O", 0.7398, 0.2972, 0.8374], ["O", 0.1159, 0.9722, 0.6756], ["O", 0.071, 0.9608, 0.7352], ["N", 0.4447, 0.6236, 0.925], ["O", 0.9656, 0.2275, 0.8574], ["B", 0.7767, 0.3372, 0.8089], ["N", 0.3208, 0.1764, 0.7301], ["O", 0.35, 0.1545, 0.9612], ["B", 0.6104, 0.1316, 0.6406], ["O", 0.8112, 0.9424, 0.9144], ["O", 0.822, 0.1262, 0.9597], ["O", 0.0327, 0.5207, 0.6302], ["N", 0.6547, 0.2751, 0.6331], ["N", 0.8098, 0.376, 0.6977], ["O", 0.3466, 0.2854, 0.6801], ["N", 0.7878, 0.16, 0.7232], ["B", 0.1886, 0.9634, 0.8481], ["Sc", 0.2781, 0.3678, 0.7656], ["Sc", 0.1036, 0.3393, 0.7047], ["O", 0.3336, 0.1741, 0.6297], ["Sc", 0.5209, 0.1471, 0.843], ["O", 0.6298, 0.9133, 0.7564], ["O", 0.2471, 0.6617, 0.9136], ["O", 0.8207, 0.6908, 0.6303], ["Sc", 0.1762, 0.0116, 0.9387], ["N", 0.5579, 0.9298, 0.7072], ["Sc", 0.8546, 0.3232, 0.6539], ["B", 0.8808, 0.571, 0.9], ["O", 0.8641, 0.0307, 0.7999], ["O", 0.1496, 0.8502, 0.9599], ["N", 0.678, 0.374, 0.9602], ["Sc", 0.0057, 0.8211, 0.6489], ["Sc", 0.6732, 0.6918, 0.6583], ["Sc", 0.7155, 0.4925, 0.8469], ["N", 0.9852, 0.4067, 0.7313], ["B", 0.3256, 0.5988, 0.6595], ["B", 0.1682, 0.0824, 0.7263], ["B", 0.5805, 0.024, 0.8905], ["Sc", 0.5061, 0.3377, 0.6505], ["Sc", 0.4567, 0.604, 0.8408], ["O", 0.1788, 0.6901, 0.73], ["O", 0.6466, 0.5358, 0.8882], ["O", 0.9669, 0.7052, 0.6854], ["Sc", 0.1554, 0.3003, 0.8808], ["O", 0.801, 0.2651, 0.7895], ["O", 0.6927, 0.1519, 0.8963], ["O", 0.3398, 0.5051, 0.8788], ["O", 0.0256, 0.0275, 0.9609], ["O", 0.8544, 0.1931, 0.6231], ["B", 0.818, 0.4357, 0.9492], ["N", 0.2186, 0.2745, 0.8379], ["O", 0.9005, 0.6976, 0.9069], ["Sc", 0.313, 0.8553, 0.893], ["O", 0.3852, 0.5117, 0.7963], ["N", 0.2984, 0.6753, 0.6355], ["O", 0.8216, 0.6074, 0.7386], ["O", 0.1201, 0.335, 0.9593], ["B", 0.4708, 0.4518, 0.8032], ["B", 0.2644, 0.6526, 0.7414], ["B", 0.1241, 0.3554, 0.654], ["O", 0.4967, 0.9923, 0.8671], ["Sc", 0.9762, 0.5893, 0.7164], ["B", 0.6743, 0.0548, 0.7115], ["N", 0.5491, 0.5149, 0.9589]]}, "structure_after_r2scan": {"lattice_angstrom": [[9.567, 5.524, 0.0], [-9.567, 5.524, 0.0], [0.0, 0.0, 47.488]], "sites_fractional": [["Ga", 0.0026, 0.5003, 0.5899], ["Ga", 0.1683, 0.829, 0.5887], ["Ga", 0.0061, 0.0037, 0.5894], ["Ga", 0.1696, 0.3344, 0.5914], ["Ga", 0.3371, 0.6675, 0.5936], ["Ga", 0.3361, 0.1691, 0.5913], ["Ga", 0.5077, 0.5019, 0.5929], ["Ga", 0.6693, 0.8378, 0.5924], ["Ga", 0.501, 0.0008, 0.5895], ["Ga", 0.6675, 0.3242, 0.5933], ["Ga", 0.8314, 0.6675, 0.5925], ["Ga", 0.8379, 0.1705, 0.5868], ["N", 0.1717, 0.6648, 0.5765], ["N", 0.3331, 0.9997, 0.5777], ["N", 0.1717, 0.1707, 0.5768], ["N", 0.3396, 0.5029, 0.5793], ["N", 0.5006, 0.8326, 0.5784], ["N", 0.5058, 0.3344, 0.5782], ["N", 0.6683, 0.6714, 0.578], ["N", 0.836, 0.9992, 0.577], ["N", 0.6669, 0.164, 0.5756], ["N", 0.8325, 0.4984, 0.5793], ["N", 0.0022, 0.8324, 0.5776], ["N", 0.0081, 0.3394, 0.576], ["Ga", 0.1679, 0.6659, 0.5358], ["Ga", 0.3333, 0.0006, 0.5362], ["Ga", 0.1678, 0.1678, 0.5361], ["Ga", 0.3347, 0.5009, 0.5374], ["Ga", 0.4999, 0.8325, 0.5367], ["Ga", 0.5013, 0.334, 0.537], ["Ga", 0.6666, 0.6673, 0.5369], ["Ga", 0.833, 0.9987, 0.536], ["Ga", 0.6662, 0.167, 0.5354], ["Ga", 0.8324, 0.4995, 0.5371], ["Ga", 0.9996, 0.8327, 0.5363], ["Ga", 0.0023, 0.335, 0.5355], ["N", 0.0, 0.5, 0.5227], ["N", 0.1667, 0.8333, 0.5227], ["N", 0.0, 0.0, 0.5227], ["N", 0.1667, 0.3333, 0.5227], ["N", 0.3333, 0.6667, 0.5227], ["N", 0.3333, 0.1667, 0.5227], ["N", 0.5, 0.5, 0.5227], ["N", 0.6667, 0.8333, 0.5227], ["N", 0.5, 0.0, 0.5227], ["N", 0.6667, 0.3333, 0.5227], ["N", 0.8333, 0.6667, 0.5227], ["N", 0.8333, 0.1667, 0.5227], ["Ga", 0.0, 0.5, 0.4814], ["Ga", 0.1667, 0.8333, 0.4814], ["Ga", 0.0, 0.0, 0.4814], ["Ga", 0.1667, 0.3333, 0.4814], ["Ga", 0.3333, 0.6667, 0.4814], ["Ga", 0.3333, 0.1667, 0.4814], ["Ga", 0.5, 0.5, 0.4814], ["Ga", 0.6667, 0.8333, 0.4814], ["Ga", 0.5, 0.0, 0.4814], ["Ga", 0.6667, 0.3333, 0.4814], ["Ga", 0.8333, 0.6667, 0.4814], ["Ga", 0.8333, 0.1667, 0.4814], ["N", 0.1667, 0.6667, 0.468], ["N", 0.3333, 1.0, 0.468], ["N", 0.1667, 0.1667, 0.468], ["N", 0.3333, 0.5, 0.468], ["N", 0.5, 0.8333, 0.468], ["N", 0.5, 0.3333, 0.468], ["N", 0.6667, 0.6667, 0.468], ["N", 0.8333, 1.0, 0.468], ["N", 0.6667, 0.1667, 0.468], ["N", 0.8333, 0.5, 0.468], ["N", 0.0, 0.8333, 0.468], ["N", 1.0, 0.3333, 0.468], ["Ga", 0.1667, 0.6667, 0.4268], ["Ga", 0.3333, 1.0, 0.4268], ["Ga", 0.1667, 0.1667, 0.4268], ["Ga", 0.3333, 0.5, 0.4268], ["Ga", 0.5, 0.8333, 0.4268], ["Ga", 0.5, 0.3333, 0.4268], ["Ga", 0.6667, 0.6667, 0.4268], ["Ga", 0.8333, 1.0, 0.4268], ["Ga", 0.6667, 0.1667, 0.4268], ["Ga", 0.8333, 0.5, 0.4268], ["Ga", 0.0, 0.8333, 0.4268], ["Ga", 1.0, 0.3333, 0.4268], ["N", 0.0, 0.5, 0.4133], ["N", 0.1667, 0.8333, 0.4133], ["N", 0.0, 0.0, 0.4133], ["N", 0.1667, 0.3333, 0.4133], ["N", 0.3333, 0.6667, 0.4133], ["N", 0.3333, 0.1667, 0.4133], ["N", 0.5, 0.5, 0.4133], ["N", 0.6667, 0.8333, 0.4133], ["N", 0.5, 0.0, 0.4133], ["N", 0.6667, 0.3333, 0.4133], ["N", 0.8333, 0.6667, 0.4133], ["N", 0.8333, 0.1667, 0.4133], ["Ga", 0.0, 0.5, 0.3721], ["Ga", 0.1667, 0.8333, 0.3721], ["Ga", 0.0, 0.0, 0.3721], ["Ga", 0.1667, 0.3333, 0.3721], ["Ga", 0.3333, 0.6667, 0.3721], ["Ga", 0.3333, 0.1667, 0.3721], ["Ga", 0.5, 0.5, 0.3721], ["Ga", 0.6667, 0.8333, 0.3721], ["Ga", 0.5, 0.0, 0.3721], ["Ga", 0.6667, 0.3333, 0.3721], ["Ga", 0.8333, 0.6667, 0.3721], ["Ga", 0.8333, 0.1667, 0.3721], ["N", 0.1667, 0.6667, 0.3586], ["N", 0.3333, 1.0, 0.3586], ["N", 0.1667, 0.1667, 0.3586], ["N", 0.3333, 0.5, 0.3586], ["N", 0.5, 0.8333, 0.3586], ["N", 0.5, 0.3333, 0.3586], ["N", 0.6667, 0.6667, 0.3586], ["N", 0.8333, 1.0, 0.3586], ["N", 0.6667, 0.1667, 0.3586], ["N", 0.8333, 0.5, 0.3586], ["N", 0.0, 0.8333, 0.3586], ["N", 1.0, 0.3333, 0.3586], ["H", 0.3333, 1.0, 0.3371], ["H", 0.1667, 0.1667, 0.3371], ["H", 0.3333, 0.5, 0.3371], ["H", 0.5, 0.8333, 0.3371], ["H", 0.6667, 0.6667, 0.3371], ["H", 0.6667, 0.1667, 0.3371], ["H", 0.8333, 0.5, 0.3371], ["H", 0.0, 0.8333, 0.3371], ["H", 1.0, 0.3333, 0.3371], ["Ga", 0.9928, 0.4949, 0.0031], ["Ga", 0.1635, 0.8331, 0.9978], ["Ga", 0.9977, 0.0031, 0.9987], ["Ga", 0.161, 0.3339, 0.9964], ["Ga", 0.3311, 0.6667, 0.9984], ["Ga", 0.3307, 0.1632, 0.9991], ["Ga", 0.5042, 0.4994, 0.9979], ["Ga", 0.6606, 0.8241, 0.0001], ["Ga", 0.4984, 0.0004, 0.0007], ["Ga", 0.6657, 0.3378, 0.9997], ["Ga", 0.8327, 0.6689, 0.008], ["Ga", 0.8283, 0.1621, 0.9978], ["N", 0.1626, 0.6648, 0.0126], ["N", 0.3298, 0.9972, 0.0136], ["N", 0.1664, 0.1705, 0.0121], ["N", 0.3334, 0.4991, 0.0108], ["N", 0.495, 0.8311, 0.0137], ["N", 0.4968, 0.3314, 0.0129], ["N", 0.6636, 0.662, 0.0154], ["N", 0.8279, 0.9955, 0.0129], ["N", 0.6679, 0.1715, 0.0129], ["N", 0.8309, 0.5012, 0.0155], ["N", 0.9992, 0.8375, 0.0137], ["N", 0.9952, 0.3282, 0.0133], ["Ga", 0.1673, 0.6677, 0.0541], ["Ga", 0.3331, 0.9999, 0.0542], ["Ga", 0.1673, 0.1683, 0.0536], ["Ga", 0.3329, 0.4994, 0.0531], ["Ga", 0.4987, 0.8329, 0.0544], ["Ga", 0.4992, 0.333, 0.0541], ["Ga", 0.6643, 0.6661, 0.0559], ["Ga", 0.8328, 0.9996, 0.0539], ["Ga", 0.6676, 0.1674, 0.0541], ["Ga", 0.8326, 0.4985, 0.0563], ["Ga", 0.0024, 0.8364, 0.0551], ["Ga", 0.9995, 0.331, 0.0543], ["N", 0.0, 0.5, 0.0682], ["N", 0.1667, 0.8333, 0.0682], ["N", 0.0, 0.0, 0.0682], ["N", 0.1667, 0.3333, 0.0682], ["N", 0.3333, 0.6667, 0.0682], ["N", 0.3333, 0.1667, 0.0682], ["N", 0.5, 0.5, 0.0682], ["N", 0.6667, 0.8333, 0.0682], ["N", 0.5, 0.0, 0.0682], ["N", 0.6667, 0.3333, 0.0682], ["N", 0.8333, 0.6667, 0.0682], ["N", 0.8333, 0.1667, 0.0682], ["Ga", 0.0, 0.5, 0.1094], ["Ga", 0.1667, 0.8333, 0.1094], ["Ga", 0.0, 0.0, 0.1094], ["Ga", 0.1667, 0.3333, 0.1094], ["Ga", 0.3333, 0.6667, 0.1094], ["Ga", 0.3333, 0.1667, 0.1094], ["Ga", 0.5, 0.5, 0.1094], ["Ga", 0.6667, 0.8333, 0.1094], ["Ga", 0.5, 0.0, 0.1094], ["Ga", 0.6667, 0.3333, 0.1094], ["Ga", 0.8333, 0.6667, 0.1094], ["Ga", 0.8333, 0.1667, 0.1094], ["N", 0.1667, 0.6667, 0.1229], ["N", 0.3333, 1.0, 0.1229], ["N", 0.1667, 0.1667, 0.1229], ["N", 0.3333, 0.5, 0.1229], ["N", 0.5, 0.8333, 0.1229], ["N", 0.5, 0.3333, 0.1229], ["N", 0.6667, 0.6667, 0.1229], ["N", 0.8333, 1.0, 0.1229], ["N", 0.6667, 0.1667, 0.1229], ["N", 0.8333, 0.5, 0.1229], ["N", 0.0, 0.8333, 0.1229], ["N", 1.0, 0.3333, 0.1229], ["Ga", 0.1667, 0.6667, 0.1641], ["Ga", 0.3333, 1.0, 0.1641], ["Ga", 0.1667, 0.1667, 0.1641], ["Ga", 0.3333, 0.5, 0.1641], ["Ga", 0.5, 0.8333, 0.1641], ["Ga", 0.5, 0.3333, 0.1641], ["Ga", 0.6667, 0.6667, 0.1641], ["Ga", 0.8333, 1.0, 0.1641], ["Ga", 0.6667, 0.1667, 0.1641], ["Ga", 0.8333, 0.5, 0.1641], ["Ga", 0.0, 0.8333, 0.1641], ["Ga", 1.0, 0.3333, 0.1641], ["N", 0.0, 0.5, 0.1776], ["N", 0.1667, 0.8333, 0.1776], ["N", 0.0, 0.0, 0.1776], ["N", 0.1667, 0.3333, 0.1776], ["N", 0.3333, 0.6667, 0.1776], ["N", 0.3333, 0.1667, 0.1776], ["N", 0.5, 0.5, 0.1776], ["N", 0.6667, 0.8333, 0.1776], ["N", 0.5, 0.0, 0.1776], ["N", 0.6667, 0.3333, 0.1776], ["N", 0.8333, 0.6667, 0.1776], ["N", 0.8333, 0.1667, 0.1776], ["Ga", 0.0, 0.5, 0.2188], ["Ga", 0.1667, 0.8333, 0.2188], ["Ga", 0.0, 0.0, 0.2188], ["Ga", 0.1667, 0.3333, 0.2188], ["Ga", 0.3333, 0.6667, 0.2188], ["Ga", 0.3333, 0.1667, 0.2188], ["Ga", 0.5, 0.5, 0.2188], ["Ga", 0.6667, 0.8333, 0.2188], ["Ga", 0.5, 0.0, 0.2188], ["Ga", 0.6667, 0.3333, 0.2188], ["Ga", 0.8333, 0.6667, 0.2188], ["Ga", 0.8333, 0.1667, 0.2188], ["N", 0.1667, 0.6667, 0.2322], ["N", 0.3333, 1.0, 0.2322], ["N", 0.1667, 0.1667, 0.2322], ["N", 0.3333, 0.5, 0.2322], ["N", 0.5, 0.8333, 0.2322], ["N", 0.5, 0.3333, 0.2322], ["N", 0.6667, 0.6667, 0.2322], ["N", 0.8333, 1.0, 0.2322], ["N", 0.6667, 0.1667, 0.2322], ["N", 0.8333, 0.5, 0.2322], ["N", 0.0, 0.8333, 0.2322], ["N", 1.0, 0.3333, 0.2322], ["H", 0.3333, 1.0, 0.2537], ["H", 0.1667, 0.1667, 0.2537], ["H", 0.3333, 0.5, 0.2537], ["H", 0.5, 0.8333, 0.2537], ["H", 0.6667, 0.6667, 0.2537], ["H", 0.6667, 0.1667, 0.2537], ["H", 0.8333, 0.5, 0.2537], ["H", 0.0, 0.8333, 0.2537], ["H", 1.0, 0.3333, 0.2537], ["N", 0.6225, 0.613, 0.7534], ["O", 0.86, 0.8872, 0.671], ["B", 0.587, 0.4281, 0.9462], ["N", 0.5788, 0.5233, 0.8279], ["Sc", 0.9814, 0.1478, 0.933], ["B", 0.7226, 0.6449, 0.731], ["O", 0.3105, 0.008, 0.9122], ["O", 0.1465, 0.7733, 0.6278], ["N", 0.0716, 0.998, 0.8333], ["O", 0.8687, 0.5012, 0.9226], ["B", 0.6953, 0.3706, 0.7026], ["B", 0.4503, 0.6217, 0.8947], ["B", 0.3099, 0.2301, 0.8385], ["O", 0.1815, 0.3274, 0.6301], ["O", 0.9375, 0.4604, 0.9648], ["B", 0.1603, 0.6549, 0.6327], ["O", 0.5618, 0.7054, 0.8778], ["Sc", 0.8877, 0.3339, 0.8706], ["Sc", 0.0384, 0.186, 0.8154], ["B", 0.5362, 0.9087, 0.8171], ["N", 0.3377, 0.1231, 0.8388], ["Sc", 0.7411, 0.1126, 0.7773], ["O", 0.8456, 0.7781, 0.8512], ["B", 0.5228, 0.8584, 0.7352], ["B", 0.088, 0.3878, 0.7582], ["B", 0.3368, 0.6708, 0.9327], ["O", 0.1257, 0.1592, 0.9061], ["Sc", 0.8665, 0.0445, 0.6486], ["N", 0.4205, 0.7137, 0.7402], ["O", 0.8092, 0.5234, 0.803], ["O", 0.6531, 0.4235, 0.6819], ["N", 0.1016, 0.2877, 0.7748], ["Sc", 0.4769, 0.1246, 0.9362], ["B", 0.5395, 0.6461, 0.9487], ["O", 0.2805, 0.6442, 0.9598], ["O", 0.0193, 0.0142, 0.6281], ["Sc", 0.6605, 0.9557, 0.9409], ["O", 0.3351, 0.4115, 0.7211], ["B", 0.9564, 0.8838, 0.8416], ["O", 0.5615, 0.0114, 0.9114], ["N", 0.0103, 0.2444, 0.669], ["O", 0.0137, 0.3421, 0.9048], ["O", 0.5466, 0.5099, 0.6311], ["Sc", 0.7729, 0.7775, 0.8938], ["N", 0.7093, 0.6924, 0.7041], ["O", 0.1518, 0.1804, 0.7102], ["Sc", 0.5436, 0.7192, 0.7776], ["Sc", 0.9421, 0.8461, 0.7051], ["B", 0.4705, 0.2351, 0.7313], ["O", 0.6841, 0.1065, 0.6632], ["Sc", 0.5201, 0.8706, 0.6599], ["O", 0.6717, 0.8626, 0.6324], ["Sc", 0.4997, 0.6151, 0.7124], ["Sc", 0.686, 0.4646, 0.7662], ["B", 0.3122, 0.282, 0.7085], ["O", 0.2209, 0.5165, 0.7572], ["B", 0.5965, 0.4121, 0.8932], ["O", 0.5731, 0.0383, 0.8113], ["Sc", 0.1881, 0.1507, 0.6562], ["N", 0.5038, 0.7776, 0.8186], ["N", 0.4717, 0.6704, 0.6707], ["O", 0.9086, 0.5417, 0.8751], ["B", 0.8624, 0.3012, 0.7228], ["N", 0.6061, 0.3151, 0.7287], ["O", 0.4877, 0.3632, 0.7852], ["O", 0.5172, 0.0114, 0.9626], ["O", 0.5873, 0.3301, 0.871], ["O", 0.1882, 0.8805, 0.8561], ["Sc", 0.0904, 0.4794, 0.9368], ["N", 0.2117, 0.4823, 0.6708], ["O", 0.5113, 0.0112, 0.6289], ["O", 0.5432, 0.3548, 0.9197], ["N", 0.6107, 0.7754, 0.9628], ["O", 0.7629, 0.3404, 0.8335], ["O", 0.1289, 0.9784, 0.6762], ["O", 0.0822, 0.9654, 0.7357], ["N", 0.4495, 0.6484, 0.9248], ["O", 0.0075, 0.2836, 0.8497], ["B", 0.7857, 0.3896, 0.8061], ["N", 0.3315, 0.1864, 0.7317], ["O", 0.3395, 0.1478, 0.9603], ["B", 0.6189, 0.1343, 0.6407], ["O", 0.8056, 0.9504, 0.9138], ["O", 0.8163, 0.128, 0.9594], ["O", 0.0369, 0.5236, 0.6302], ["N", 0.664, 0.2764, 0.6327], ["N", 0.8292, 0.3741, 0.7007], ["O", 0.3595, 0.2885, 0.681], ["N", 0.7743, 0.1568, 0.7293], ["B", 0.2005, 0.9956, 0.8428], ["Sc", 0.3081, 0.3742, 0.7659], ["Sc", 0.1193, 0.3507, 0.7052], ["O", 0.3436, 0.1803, 0.6298], ["Sc", 0.5504, 0.1666, 0.8438], ["O", 0.6047, 0.9169, 0.7594], ["O", 0.249, 0.6803, 0.9129], ["O", 0.8312, 0.6961, 0.6304], ["Sc", 0.1603, 0.001, 0.9385], ["N", 0.5594, 0.9288, 0.708], ["Sc", 0.8613, 0.3229, 0.6554], ["B", 0.9002, 0.5996, 0.9005], ["O", 0.8472, 0.0734, 0.8026], ["O", 0.1369, 0.8451, 0.9609], ["N", 0.6848, 0.3899, 0.9603], ["Sc", 0.0152, 0.8252, 0.6501], ["Sc", 0.6835, 0.6966, 0.6581], ["Sc", 0.7447, 0.5284, 0.8469], ["N", 0.9972, 0.3891, 0.7356], ["B", 0.3324, 0.6026, 0.6589], ["B", 0.1779, 0.0891, 0.7274], ["B", 0.5871, 0.0434, 0.884], ["Sc", 0.5169, 0.3405, 0.6511], ["Sc", 0.4422, 0.5845, 0.8412], ["O", 0.1836, 0.6805, 0.7302], ["O", 0.6702, 0.5522, 0.8894], ["O", 0.9836, 0.7077, 0.6862], ["Sc", 0.162, 0.3096, 0.8787], ["O", 0.7571, 0.3088, 0.7828], ["O", 0.7041, 0.1535, 0.8734], ["O", 0.3355, 0.5157, 0.881], ["O", 0.0192, 0.0314, 0.9605], ["O", 0.8646, 0.1942, 0.6239], ["B", 0.8248, 0.4514, 0.9496], ["N", 0.2629, 0.3181, 0.8386], ["O", 0.9237, 0.7304, 0.9055], ["Sc", 0.2897, 0.8601, 0.8877], ["O", 0.4103, 0.5213, 0.7958], ["N", 0.3037, 0.6779, 0.6351], ["O", 0.8356, 0.6164, 0.7372], ["O", 0.118, 0.3403, 0.9583], ["B", 0.4999, 0.466, 0.8038], ["B", 0.2695, 0.6424, 0.7416], ["B", 0.1309, 0.359, 0.6543], ["O", 0.4746, 0.9796, 0.8656], ["Sc", 0.9855, 0.5851, 0.7169], ["B", 0.6706, 0.0543, 0.7151], ["N", 0.5442, 0.5189, 0.9579]]}, "definitions": "The barrier for holes is the channel's valence edge less the insulator's, and that for electrons is the insulator's conduction edge less the channel's. By our own rule, the glass's valence edge passes over one filled level for every 20 anions, which in oxides usually puts it 0.2 to 0.7 eV under the highest, and with nitrogen can put it further. Its conduction edge passes over up to as many empty levels that are spread over fewer than ten atoms.", "run_times": ["r²SCAN and HSE06 on the channel's crystal (4 atoms): 11 s on 16 vCPUs (Intel Xeon).", "melt, quench and vibrations of the glass with PET-MAD, 6 runs (120 atoms): 2,252 to 2,642 s each on 4 vCPUs (AMD EPYC).", "r²SCAN relaxation of the glass in the DFT code, 6 runs (120 atoms): 533 to 1,695 s each on 16 vCPUs (AMD EPYC, Intel Xeon).", "levels of the glass in the DFT code, once with HSE06 and twice with dielectric-dependent PBE0, 6 runs (120 atoms): 348 to 788 s each on 16 vCPUs (Intel Xeon).", "melt and quench of the insulator on the channel with PET-MAD, 10 runs (305 atoms): 842 to 1,966 s each on 16 vCPUs (AMD EPYC, Intel Xeon).", "r²SCAN relaxation of the stack in the DFT code, 10 runs (395 atoms): 420 to 1,782 s each on 16 vCPUs (Intel Xeon)."]}